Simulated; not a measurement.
{"material": "amorphous Al₆₀Si₂₂Ti₁₈ oxide", "nominal_atomic_percent": {"Al": 22.22, "O": 62.96, "Si": 8.15, "Ti": 6.67}, "how_its_cells_were_made": "The learned potential PET-MAD-S 1.6 cooled 6 melts of about 99 atoms (starting temperature 3500 to 4200 K) at 76 to 93 K/ps, with its pressure corrected to DFT's, to 45% of their starting temperature, and then to 300 K in a few ps. VASP, in r²SCAN+rVV10 without spin, then relaxed each glass's atoms and volume at 0 K. Springs kept the hot anions from pairing. So fast a quench leaves more disorder than a real glass has, and the composition may really crystallise or unmix.", "cell": "Number 6 of 6. One cell's values scatter about the glass's.", "atoms_in_the_cell": {"Al": 22, "O": 63, "Si": 8, "Ti": 7}, "structure": {"method": "A learned potential's quench, last relaxed in r²SCAN+rVV10 by our DFT code.", "cubic_cell_side_angstrom": 10.447, "positions_angstrom": {"Al": [[3.05, 1.98, 0.97], [6.74, 1.36, 4.36], [1.24, 3.66, 3.0], [4.37, 6.61, 6.26], [9.42, 3.96, 0.66], [1.57, 7.29, 7.62], [1.66, 9.76, 5.19], [1.45, 5.78, 0.81], [7.15, 5.75, 1.95], [5.54, 8.98, 4.47], [3.89, 0.99, 5.53], [6.3, 7.49, 9.96], [9.89, 0.57, 6.98], [1.25, 8.69, 10.42], [0.13, 7.81, 3.43], [0.43, 1.04, 0.9], [8.27, 1.01, 10.37], [9.22, 6.91, 9.89], [1.44, 2.24, 8.6], [2.59, 10.28, 8.1], [6.51, 2.9, 1.42], [9.79, 7.8, 6.41]], "O": [[0.43, 4.51, 1.57], [2.23, 5.46, 9.74], [5.6, 8.74, 0.67], [0.4, 7.15, 0.32], [2.8, 3.38, 2.08], [10.2, 6.99, 8.16], [9.43, 8.17, 2.15], [7.94, 10.12, 1.02], [5.28, 4.12, 1.23], [6.35, 1.79, 2.74], [2.89, 0.54, 4.16], [3.05, 1.72, 8.12], [4.6, 6.6, 10.25], [4.72, 8.4, 6.14], [1.04, 5.76, 6.53], [4.29, 2.64, 6.05], [9.47, 5.08, 9.69], [8.57, 0.45, 8.8], [1.87, 0.94, 1.9], [4.26, 8.7, 3.17], [0.19, 10.01, 0.09], [3.3, 6.64, 7.76], [6.65, 7.69, 4.83], [7.84, 4.1, 1.47], [4.24, 0.58, 1.6], [5.48, 0.31, 5.06], [5.38, 5.18, 6.18], [0.69, 6.28, 3.91], [4.97, 3.99, 3.88], [2.89, 6.12, 1.87], [1.42, 9.0, 3.59], [2.85, 10.28, 6.38], [8.33, 4.21, 7.32], [1.56, 2.13, 10.33], [6.65, 9.62, 3.07], [0.85, 0.69, 7.98], [9.23, 8.22, 4.58], [9.47, 2.17, 0.48], [2.0, 4.19, 4.46], [8.74, 1.78, 6.59], [2.66, 8.68, 1.09], [4.28, 9.81, 8.48], [1.87, 8.69, 8.76], [4.29, 2.35, 10.23], [8.37, 0.75, 4.23], [10.03, 0.38, 2.57], [6.76, 2.93, 5.44], [6.43, 2.45, 7.99], [6.65, 1.57, 0.28], [9.17, 9.35, 7.03], [4.4, 4.45, 8.59], [0.49, 3.54, 7.97], [10.38, 2.67, 3.61], [6.66, 9.76, 7.47], [0.25, 0.49, 5.27], [8.07, 8.26, 9.26], [3.13, 6.46, 5.06], [7.57, 6.58, 0.43], [8.7, 6.44, 6.09], [5.46, 6.36, 2.34], [5.78, 7.52, 8.27], [1.04, 8.34, 6.21], [8.06, 5.99, 3.42]], "Si": [[8.04, 6.95, 4.69], [3.69, 5.79, 9.15], [7.6, 2.82, 6.95], [1.73, 5.68, 5.01], [5.26, 3.79, 5.43], [9.92, 1.2, 3.99], [8.05, 9.49, 8.21], [5.27, 8.9, 7.63]], "Ti": [[8.55, 9.61, 2.65], [9.94, 4.96, 7.73], [5.98, 0.03, 1.49], [2.82, 9.98, 2.61], [4.63, 2.66, 8.56], [4.22, 7.57, 1.6], [4.17, 4.71, 2.43]]}}, "density": {"method": "The volume that VASP's r²SCAN+rVV10 gave after the learned potential's quench.", "known_error": "It was 4% from the measured density (root mean square) in 45 oxide glasses and dense films.", "g_per_cm3": 3.15}, "thermal_conductivity": {"method": "Calculated by the harmonic theory of Allen and Feldman, in r²SCAN+rVV10 without spin, by our plane-wave PAW DFT code. That relaxed the cell's atoms again at its volume, to 0.003 eV/Å, and found its force constants by perturbation theory, at 500 eV and Γ. They were interpolated to 4×4×4 wavevectors, with the long-ranged forces of the Born charges. A mode's diffusivity sums its couplings to the others by the heat flux, and we gave that sum's delta function a Gaussian's standard deviation of 1.4 meV, which is four spacings of the lower half of the modes. The modes have Bose–Einstein statistics, and the structure is frozen at every temperature. Anharmonicity, the long free paths of sound waves, any electrons' heat and a film's interfaces are left out.", "known_error": "It usually reads low, and it failed its check on films. For about 55 bulk oxide glasses at room temperature, it gave a median 0.8 of the measured value, and 0.65 to 1.1 for eight in ten. About a quarter of those were measured as diffusivities, which we multiplied by our own heat capacities. For 19 oxide and nitride films the median was 0.8 too, but that range was 0.5 to 1.6, and it predicted the changes between one laboratory's films no better than assuming none. In–Zn and In–Ga–Zn oxides read 0.45 to 0.75, and no oxide of Hf or Zr could be checked. Other temperatures are nearly unchecked, and the cold values can be much lower still, as Si₃N₄'s was at 100 K.", "cautions": ["Some of these results are doubtful; see the notes after them."], "at_300_k_w_per_m_k": 1.25, "along_x_y_and_z_at_300_k_w_per_m_k": [1.39, 1.24, 1.14], "by_temperature_w_per_m_k": {"100 K": 0.53, "150 K": 0.798, "200 K": 0.999, "250 K": 1.15, "300 K": 1.25, "400 K": 1.39, "500 K": 1.48, "600 K": 1.53}, "notes_on_the_results": {"cautions": ["In this cell, some interpolated modes away from Γ are imaginary, and are left out."]}}, "dielectric_response": {"method": "Perturbation theory in r²SCAN+rVV10 by our DFT code, on a shifted 2×2×2 mesh, with the ions' part from the harmonic modes at Γ. One soft mode can dominate that part in a cell.", "known_error": "These weren't themselves checked against measurements. In 356 oxide cells both constants were a median 2% above those of a method in VASP, whose static constant erred by about 25% against measured oxides. That one was 1.6 to 1.8 times too high for five of nine films with much La or Zr, and only 0.4 to 0.6 of the four highest measured constants, those of Nb₂O₅, SrTa₂O₆, LaLuO₃ and a bismuth borate.", "electronic_dielectric_constant": 3.16, "static_dielectric_constant": 12.3, "mean_born_charges_e": {"Al": 2.92, "O": -1.92, "Si": 3.34, "Ti": 4.28}}, "run_times": ["r²SCAN+rVV10 relaxation, perturbation theory with a field and Allen–Feldman sums in our DFT code (100 atoms): 401 s on 16 vCPUs (AMD EPYC)."]}